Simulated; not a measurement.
{"material": "Rh₂Ge on InP(001)", "family": "semiconductors under one contact", "design": {"semiconductor": "InP", "face": "(001)", "contact": "Rh2Ge"}, "name": "Rh₂Ge on InP(001)", "semiconductor": "InP", "semiconductor_face": "(001)", "contact": "Rh2Ge", "contact_structure": "Co₂Si type", "contact_space_group": "Pnma", "spin": "none, so any magnetic order is left out", "terminating_element": null, "segregated_element": null, "method": "Periodic cells of alternating semiconductor and contact, each with two interfaces and its own orientation of the contact, which takes the strain. The learned potential PET-MAD chose each cell's endings and arrangement. Our DFT code then relaxed all but the semiconductor's middle in r²SCAN (PAW, 480 eV). A barrier joins r²SCAN's Fermi level to the bulk's HSE06 band edges through the electrostatic potential in that middle, with spin–orbit coupling in the valence edge. It and the interface energy are means of the cell's two interfaces. The interface energy is against the bulk semiconductor and the strained contact, whose strain energy is the learned potential's, at the chemical potentials given, which are in the middle of any range that is left free, and against the pure element for any added atoms. That with no reservoir has each cell at the potentials that favour it least, of those that the two crystals allow. A relaxation has settled once its forces are under 0.12 eV/Å and the next step promises under 0.03 eV, or once they are under 0.35 eV/Å and two steps have gained under 0.03 eV.", "check_against_measurements": {"summary": "The calculated electron barriers were compared with 84 published values, for cleanly laid metals and a few silicides on 16 semiconductors, and their difference between two semiconductors under one contact was 0.42 eV off (root mean square), or 0.38 eV without two partly finished cases. Diamond, SiC, GaN and ZnO were then set aside, as their barriers had been 0.6 to 1.2 eV off in separate checks of changing the contact, and on the other eleven it was 0.30 eV off, against 0.58 eV for predicting none, with barriers that were 0.16 eV too low on average, and nearly 0.4 eV on ZnS, ZnTe and CdTe. The difference between two contacts on one III–V crystal was worse than predicting none, and so was that between two nitrides or other such compounds on Si or Ge. On Ge, counting a later comparison, six of the seven contacts that were calculated under 0.35 eV measure 0.49 to 0.60. The ordered alloys, InAs, GaSb, AlSb, AlP, BP, BAs, BeTe, CdSe, the polar faces of CdS, compound contacts on any of these but Si and Ge, hole barriers, interface energies and the effect of changing the face are unchecked.", "properties": {"electron barrier": {"bar": "missed, with an error in a change of 0.42 eV, against a bar of 0.40 and 1.50 for predicting no change, once two partly finished cases are counted", "least_change_taken_as_resolved": "0.45 eV"}}, "failed": {"a barrier's change between two contacts on one III–V crystal": "an error in a change of 0.22 eV, against a bar of 0.40 and 0.17 for predicting no change", "a barrier's change between two nitrides or other such compounds on Si or Ge": "an error in a change of 0.36 eV, against a bar of 0.40 and 0.26 for predicting no change"}}, "notes": ["every interface is clean and at 0 K; the search lets the outer 3 to 4 Å of each crystal mix, which for a reactive metal can take up most or all of the contact, as that may be only 11 Å thick", "the search is short and can miss the lowest arrangement, and the barriers have no image lowering or band bending", "the k-mesh is shifted to leave out the zone's centre, so states at a band's very edge aren't sampled; a negative barrier means that the Fermi level lies in the band, and its size is rough", "VASP supplied the band edges' small steps from the k-mesh to the true extrema, and the spin–orbit shift"], "caution": "Some of these results are doubtful; see the notes after them.", "electron_barrier_eV": 0.49, "hole_barrier_eV": 0.84, "hse06_band_gap_eV": 1.34, "interface_energy_J_per_m2": 0.15, "interface_energy_with_no_reservoir_J_per_m2": 0.59, "values_are": "means over the cells", "cells_without_a_result": 0, "barrier_standard_error_eV": 0.16, "barrier_standard_error_is": "from the difference between a cell's two interfaces", "chemical_potentials_against_the_elements_eV": {"In": -0.38, "P": -0.38, "Rh": -0.35, "Ge": -0.7}, "cells": [{"contact_face": "(001)", "contact_strains_percent": [2.0, -6.9], "area_angstrom2": 104.6, "formula": "Ge30In48P55Rh69", "electron_barrier_eV": 0.49, "hole_barrier_eV": 0.84, "interface_energy_J_per_m2": 0.15, "rough_electron_barriers_at_the_semiconductors_upper_and_lower_faces_from_the_field_in_its_middle_eV": [0.33, 0.65], "k_mesh": [4, 2, 1], "largest_force_eV_per_angstrom": 0.084, "relaxation_settled": true, "thickest_mixed_layer_angstrom": 1.6, "contact_atoms": 99, "contact_atoms_over_3.6_angstrom_from_the_semiconductors": 51, "structure_from_the_learned_potential": {"lattice_angstrom": [[4.174, 8.349, 0.0], [-8.349, 8.349, 0.0], [-2.39, 1.222, 38.167]], "species": ["Ge", "Ge", "Ge", "Ge", "Ge", "Rh", "Rh", "Rh", "Rh", "Rh", "Ge", "Rh", "Ge", "Ge", "Ge", "Rh", "Rh", "Ge", "Rh", "Rh", "P", "P", "P", "Rh", "Rh", "Rh", "P", "P", "Rh", "Rh", "P", "Rh", "Rh", "P", "Rh", "In", "In", "In", "In", "In", "In", "P", "P", "P", "P", "P", "P", "In", "In", "In", "In", "In", "In", "P", "P", "P", "P", "P", "P", "In", "In", "In", "In", "In", "In", "P", "P", "P", "P", "P", "P", "In", "In", "In", "In", "In", "In", "P", "P", "P", "P", "P", "P", "In", "In", "In", "In", "In", "In", "P", "P", "P", "P", "P", "P", "In", "In", "In", "In", "In", "In", "P", "P", "P", "P", "P", "P", "In", "In", "In", "In", "In", "In", "P", "P", "P", "P", "P", "P", "In", "In", "In", "In", "In", "In", "Rh", "P", "P", "P", "Rh", "P", "P", "P", "Rh", "Rh", "Rh", "Rh", "Rh", "Rh", "Rh", "Rh", "Rh", "Ge", "Ge", "Ge", "Ge", "Ge", "Rh", "Rh", "Rh", "Rh", "Rh", "Rh", "Rh", "Rh", "Rh", "Rh", "Ge", "Ge", "Ge", "Ge", "Ge", "Rh", "Rh", "Rh", "Rh", "Rh", "Rh", "Rh", "Rh", "Rh", "Rh", "Ge", "Ge", "Ge", "Ge", "Ge", "Rh", "Rh", "Rh", "Rh", "Rh", "Rh", "Rh", "Rh", "Rh", "Rh", "Ge", "Ge", "Ge", "Ge", "Ge", "Rh", "Rh", "Rh", "Rh", "Rh", "Rh", "Rh", "Rh", "Rh", "Rh"], "cartesian_positions_angstrom": [[-2.398, 14.427, -16.128], [-5.813, 12.938, -16.168], [0.113, 9.456, -16.079], [-0.701, 2.807, -16.048], [-3.266, 7.776, -16.029], [1.13, 7.316, -15.558], [-8.016, 9.156, -15.393], [-2.09, 5.895, -15.139], [-1.48, 12.31, -15.182], [-4.585, 11.183, -15.121], [-5.806, 9.218, -14.476], [-4.943, 6.696, -14.438], [-3.336, 3.929, -14.385], [3.131, 7.569, -14.305], [0.281, 5.526, -14.162], [-1.02, 8.435, -14.076], [1.975, 9.864, -14.086], [-2.543, 10.323, -13.981], [1.152, 3.238, -13.922], [-3.484, 13.978, -13.841], [-4.978, 12.297, -13.154], [-1.531, 13.2, -13.013], [-2.089, 6.606, -12.965], [-1.442, 4.202, -12.919], [-0.506, 11.042, -12.698], [2.452, 5.918, -12.647], [0.488, 8.994, -12.409], [-0.473, 2.163, -12.546], [-4.478, 10.208, -12.455], [-7.186, 8.893, -12.446], [-4.92, 7.962, -12.456], [-0.061, 6.855, -12.043], [-4.011, 5.965, -11.97], [-3.938, 15.24, -11.822], [2.575, 8.715, -11.563], [1.477, 11.2, -10.785], [-2.436, 10.53, -10.687], [-6.001, 10.25, -10.306], [-6.095, 6.244, -10.174], [-2.041, 6.385, -10.12], [1.576, 6.11, -10.086], [2.192, 8.401, -9.106], [-6.31, 12.339, -8.822], [-2.152, 12.42, -8.88], [-2.079, 8.587, -8.908], [-2.118, 4.231, -8.748], [-6.186, 8.311, -8.686], [-0.045, -0.025, -7.444], [-0.012, 4.108, -7.296], [0.082, 8.442, -7.556], [-0.082, 12.507, -7.36], [-4.072, 8.374, -7.307], [-4.194, 12.527, -7.378], [-0.01, 2.019, -5.875], [0.011, 6.322, -5.978], [0.011, 10.415, -5.906], [-4.169, 6.251, -5.891], [-4.17, 10.468, -5.864], [-4.19, 14.614, -5.91], [-6.262, 6.262, -4.428], [-6.262, 10.436, -4.428], [2.087, 6.262, -4.428], [-2.087, 2.087, -4.428], [-2.087, 6.262, -4.428], [-2.087, 10.436, -4.428], [-6.262, 8.349, -2.952], [2.087, 4.174, -2.952], [2.087, 8.349, -2.952], [-2.087, 4.174, -2.952], [-2.087, 8.349, -2.952], [-2.087, 12.524, -2.952], [0.0, 12.524, -1.476], [-4.174, 8.349, -1.476], [-4.174, 12.524, -1.476], [0.0, 0.0, -1.476], [0.0, 4.174, -1.476], [0.0, 8.349, -1.476], [-4.174, 6.262, 0.0], [-4.174, 10.436, 0.0], [-4.174, 14.611, 0.0], [0.0, 2.087, 0.0], [0.0, 6.262, 0.0], [0.0, 10.436, 0.0], [-2.087, 2.087, 1.476], [-2.087, 6.262, 1.476], [-2.087, 10.436, 1.476], [-2.087, 14.611, 1.476], [-6.262, 10.436, 1.476], [2.087, 6.262, 1.476], [-2.087, 4.174, 2.952], [-2.087, 8.349, 2.952], [-2.087, 12.524, 2.952], [-6.262, 8.349, 2.952], [2.087, 4.174, 2.952], [2.087, 8.349, 2.952], [0.0, 0.0, 4.428], [0.0, 4.174, 4.428], [0.0, 8.349, 4.428], [-4.174, 4.174, 4.428], [-4.174, 8.349, 4.428], [-4.174, 12.524, 4.428], [-0.043, 2.087, 5.89], [-0.01, 6.258, 5.918], [0.062, 10.43, 5.899], [-4.227, 6.263, 5.936], [-4.162, 10.434, 5.903], [-4.156, 14.614, 5.929], [-2.116, 14.592, 7.493], [-6.301, 10.419, 7.313], [2.093, 6.3, 7.377], [-2.066, 2.075, 7.451], [-2.124, 6.218, 7.363], [-2.036, 10.443, 7.315], [-1.806, 8.337, 8.766], [1.976, 4.179, 8.779], [-2.385, 4.17, 8.902], [-2.173, 12.449, 8.915], [-6.195, 8.421, 8.907], [2.32, 8.32, 8.938], [-0.178, 4.235, 10.118], [-3.875, 8.61, 10.095], [-4.323, 11.93, 10.212], [0.254, 8.568, 10.401], [-8.222, 8.207, 10.619], [-0.255, 12.172, 10.633], [-6.038, 9.883, 11.065], [0.072, 6.337, 11.885], [-4.488, 6.439, 12.327], [-4.078, 13.898, 12.364], [-0.009, 10.24, 12.411], [-1.975, 2.317, 12.441], [-6.807, 11.423, 12.431], [-1.872, 8.951, 12.602], [-0.528, 4.078, 12.718], [-4.071, 8.679, 12.714], [-6.676, 7.162, 12.738], [2.046, 5.33, 12.755], [-4.476, 11.619, 12.827], [-0.021, 1.264, 12.856], [-2.076, 6.645, 12.869], [-1.173, 12.82, 13.164], [1.262, 7.94, 13.31], [-5.869, 9.34, 14.309], [-3.225, 4.399, 14.375], [3.452, 7.758, 14.386], [-2.586, 11.119, 14.38], [-0.094, 6.223, 14.458], [-3.684, 13.573, 14.601], [-4.461, 6.727, 14.64], [2.104, 10.298, 14.659], [1.429, 3.259, 14.666], [-1.195, 8.575, 14.692], [-3.771, 9.385, 15.555], [2.078, 6.109, 15.55], [-0.461, 11.168, 15.567], [-1.173, 4.442, 15.622], [-7.012, 7.705, 15.645], [0.686, 9.017, 16.169], [-1.795, 13.89, 16.166], [-5.163, 12.332, 16.17], [-0.164, 2.274, 16.194], [-2.662, 7.308, 16.206], [3.029, 8.457, 16.783], [-3.636, 5.119, 16.835], [-6.146, 10.088, 16.852], [-0.309, 6.825, 16.859], [-2.872, 11.761, 16.812], [-2.432, 2.642, 17.474], [-4.909, 7.575, 17.54], [0.965, 4.264, 17.496], [-1.575, 9.309, 17.503], [-4.078, 14.285, 17.482], [-7.242, 8.078, 18.195], [-1.346, 4.724, 18.231], [-3.906, 9.733, 18.18], [1.967, 6.424, 18.142], [-0.56, 11.412, 18.227], [-0.01, 1.94, 18.672], [-2.466, 6.942, 18.67], [-4.967, 11.956, 18.676], [0.882, 8.66, 18.666], [-1.702, 13.573, 18.668], [3.372, 7.71, 19.626], [-3.281, 4.399, 19.645], [-5.812, 9.382, 19.644], [0.07, 6.125, 19.603], [-2.494, 11.024, 19.674], [2.303, 9.949, 20.174], [-4.434, 6.592, 20.038], [1.476, 3.242, 20.108], [-1.074, 8.314, 20.071], [-3.571, 13.225, 20.204], [-6.703, 7.006, 20.878], [-0.809, 3.771, 20.811], [-3.438, 8.669, 20.818], [2.468, 5.359, 20.819], [-0.02, 10.406, 20.803], [0.406, 1.254, 21.475], [-2.207, 6.182, 21.565], [-4.676, 11.143, 21.72], [1.269, 7.89, 21.585], [-1.258, 12.858, 21.534]]}, "structure_relaxed_in_r2scan": {"lattice_angstrom": [[4.174, 8.349, 0.0], [-8.349, 8.349, 0.0], [-2.37, 1.226, 38.167]], "species": ["Ge", "Ge", "Ge", "Ge", "Ge", "Rh", "Rh", "Rh", "Rh", "Rh", "Ge", "Rh", "Ge", "Ge", "Ge", "Rh", "Rh", "Ge", "Rh", "Rh", "P", "P", "P", "Rh", "Rh", "Rh", "P", "P", "Rh", "Rh", "P", "Rh", "Rh", "P", "Rh", "In", "In", "In", "In", "In", "In", "P", "P", "P", "P", "P", "P", "In", "In", "In", "In", "In", "In", "P", "P", "P", "P", "P", "P", "In", "In", "In", "In", "In", "In", "P", "P", "P", "P", "P", "P", "In", "In", "In", "In", "In", "In", "P", "P", "P", "P", "P", "P", "In", "In", "In", "In", "In", "In", "P", "P", "P", "P", "P", "P", "In", "In", "In", "In", "In", "In", "P", "P", "P", "P", "P", "P", "In", "In", "In", "In", "In", "In", "P", "P", "P", "P", "P", "P", "In", "In", "In", "In", "In", "In", "Rh", "P", "P", "P", "Rh", "P", "P", "P", "Rh", "Rh", "Rh", "Rh", "Rh", "Rh", "Rh", "Rh", "Rh", "Ge", "Ge", "Ge", "Ge", "Ge", "Rh", "Rh", "Rh", "Rh", "Rh", "Rh", "Rh", "Rh", "Rh", "Rh", "Ge", "Ge", "Ge", "Ge", "Ge", "Rh", "Rh", "Rh", "Rh", "Rh", "Rh", "Rh", "Rh", "Rh", "Rh", "Ge", "Ge", "Ge", "Ge", "Ge", "Rh", "Rh", "Rh", "Rh", "Rh", "Rh", "Rh", "Rh", "Rh", "Rh", "Ge", "Ge", "Ge", "Ge", "Ge", "Rh", "Rh", "Rh", "Rh", "Rh", "Rh", "Rh", "Rh", "Rh", "Rh"], "cartesian_positions_angstrom": [[-2.427, 14.431, -16.137], [-5.845, 12.884, -16.141], [0.101, 9.456, -16.078], [-0.729, 2.805, -16.073], [-3.277, 7.783, -15.999], [1.124, 7.33, -15.565], [-8.036, 9.157, -15.446], [-2.094, 5.874, -15.146], [-1.526, 12.304, -15.148], [-4.554, 11.15, -15.136], [-5.827, 9.215, -14.492], [-4.975, 6.687, -14.455], [-3.366, 3.944, -14.396], [3.132, 7.57, -14.289], [0.288, 5.512, -14.183], [-1.027, 8.413, -14.073], [1.976, 9.856, -14.086], [-2.531, 10.302, -13.951], [1.225, 3.266, -13.869], [-3.49, 14.039, -13.814], [-4.928, 12.296, -13.168], [-1.548, 13.196, -12.98], [-2.083, 6.562, -12.961], [-1.462, 4.18, -12.922], [-0.478, 11.05, -12.7], [2.433, 5.879, -12.638], [0.506, 8.996, -12.426], [-0.463, 2.156, -12.591], [-4.48, 10.203, -12.458], [-7.181, 8.881, -12.447], [-4.926, 7.956, -12.449], [-0.054, 6.856, -12.056], [-4.013, 5.948, -11.978], [-3.956, 15.234, -11.764], [2.591, 8.721, -11.566], [1.473, 11.196, -10.765], [-2.438, 10.535, -10.699], [-6.016, 10.262, -10.323], [-6.084, 6.228, -10.162], [-2.07, 6.384, -10.119], [1.587, 6.142, -10.072], [2.191, 8.443, -9.104], [-6.315, 12.356, -8.832], [-2.147, 12.41, -8.866], [-2.068, 8.589, -8.907], [-2.113, 4.225, -8.737], [-6.182, 8.313, -8.7], [-0.03, -0.011, -7.441], [-0.001, 4.109, -7.287], [0.082, 8.447, -7.543], [-0.082, 12.507, -7.351], [-4.068, 8.38, -7.315], [-4.194, 12.529, -7.376], [-0.006, 2.021, -5.869], [0.011, 6.323, -5.974], [0.011, 10.418, -5.896], [-4.17, 6.259, -5.892], [-4.174, 10.465, -5.865], [-4.191, 14.621, -5.915], [-6.262, 6.262, -4.428], [-6.262, 10.436, -4.428], [2.087, 6.262, -4.428], [-2.087, 2.087, -4.428], [-2.087, 6.262, -4.428], [-2.087, 10.436, -4.428], [-6.262, 8.349, -2.952], [2.087, 4.174, -2.952], [2.087, 8.349, -2.952], [-2.087, 4.174, -2.952], [-2.087, 8.349, -2.952], [-2.087, 12.524, -2.952], [0.0, 12.524, -1.476], [-4.174, 8.349, -1.476], [-4.174, 12.524, -1.476], [0.0, 0.0, -1.476], [0.0, 4.174, -1.476], [0.0, 8.349, -1.476], [-4.174, 6.262, 0.0], [-4.174, 10.436, 0.0], [-4.174, 14.611, 0.0], [0.0, 2.087, 0.0], [0.0, 6.262, 0.0], [0.0, 10.436, 0.0], [-2.087, 2.087, 1.476], [-2.087, 6.262, 1.476], [-2.087, 10.436, 1.476], [-2.087, 14.611, 1.476], [-6.262, 10.436, 1.476], [2.087, 6.262, 1.476], [-2.087, 4.174, 2.952], [-2.087, 8.349, 2.952], [-2.087, 12.524, 2.952], [-6.262, 8.349, 2.952], [2.087, 4.174, 2.952], [2.087, 8.349, 2.952], [0.0, 0.0, 4.428], [0.0, 4.174, 4.428], [0.0, 8.349, 4.428], [-4.174, 4.174, 4.428], [-4.174, 8.349, 4.428], [-4.174, 12.524, 4.428], [-0.041, 2.09, 5.887], [-0.015, 6.262, 5.909], [0.061, 10.43, 5.893], [-4.233, 6.268, 5.918], [-4.165, 10.436, 5.898], [-4.157, 14.618, 5.916], [-2.114, 14.597, 7.472], [-6.299, 10.42, 7.31], [2.092, 6.311, 7.361], [-2.065, 2.085, 7.445], [-2.132, 6.227, 7.351], [-2.037, 10.455, 7.312], [-1.818, 8.346, 8.758], [1.962, 4.191, 8.762], [-2.407, 4.187, 8.887], [-2.187, 12.463, 8.899], [-6.2, 8.406, 8.894], [2.332, 8.323, 8.936], [-0.203, 4.228, 10.091], [-3.879, 8.622, 10.106], [-4.337, 11.915, 10.18], [0.248, 8.557, 10.369], [-8.209, 8.221, 10.638], [-0.266, 12.164, 10.62], [-6.038, 9.896, 11.014], [0.045, 6.344, 11.866], [-4.481, 6.483, 12.369], [-4.09, 13.914, 12.422], [-0.027, 10.235, 12.37], [-2.008, 2.33, 12.505], [-6.79, 11.409, 12.446], [-1.85, 8.927, 12.638], [-0.522, 4.076, 12.687], [-4.07, 8.728, 12.725], [-6.69, 7.162, 12.788], [2.031, 5.34, 12.774], [-4.489, 11.652, 12.803], [-0.021, 1.317, 12.842], [-2.13, 6.646, 12.85], [-1.162, 12.861, 13.139], [1.249, 7.955, 13.269], [-5.846, 9.329, 14.375], [-3.247, 4.396, 14.404], [3.424, 7.803, 14.373], [-2.589, 11.138, 14.37], [-0.029, 6.176, 14.439], [-3.668, 13.538, 14.639], [-4.488, 6.727, 14.681], [2.137, 10.268, 14.714], [1.435, 3.269, 14.684], [-1.205, 8.5, 14.73], [-3.718, 9.379, 15.597], [2.123, 6.121, 15.57], [-0.465, 11.13, 15.544], [-1.188, 4.452, 15.638], [-7.057, 7.693, 15.661], [0.679, 9.007, 16.188], [-1.808, 13.904, 16.212], [-5.161, 12.326, 16.198], [-0.162, 2.289, 16.217], [-2.662, 7.262, 16.23], [3.033, 8.446, 16.812], [-3.644, 5.08, 16.845], [-6.142, 10.067, 16.83], [-0.281, 6.795, 16.855], [-2.849, 11.754, 16.814], [-2.434, 2.625, 17.508], [-4.902, 7.565, 17.558], [0.973, 4.263, 17.503], [-1.556, 9.297, 17.534], [-4.09, 14.27, 17.532], [-7.235, 8.081, 18.178], [-1.342, 4.715, 18.238], [-3.908, 9.737, 18.161], [1.958, 6.427, 18.16], [-0.563, 11.409, 18.231], [0.004, 1.919, 18.676], [-2.448, 6.92, 18.67], [-4.964, 11.926, 18.695], [0.908, 8.634, 18.686], [-1.709, 13.554, 18.706], [3.404, 7.705, 19.646], [-3.303, 4.43, 19.658], [-5.812, 9.372, 19.662], [0.056, 6.146, 19.634], [-2.503, 11.024, 19.679], [2.313, 9.928, 20.183], [-4.432, 6.614, 20.013], [1.478, 3.225, 20.113], [-1.085, 8.329, 20.058], [-3.582, 13.225, 20.217], [-6.675, 7.009, 20.923], [-0.82, 3.779, 20.76], [-3.442, 8.671, 20.839], [2.455, 5.362, 20.82], [-0.023, 10.413, 20.786], [0.417, 1.25, 21.468], [-2.196, 6.186, 21.574], [-4.664, 11.142, 21.737], [1.253, 7.864, 21.612], [-1.279, 12.857, 21.549]]}}], "notes_on_the_results": {"notes": ["in cell 1 the two interfaces together are rich in the semiconductor's anions, as the search could choose among a face's endings and add atoms; a real contact with fewer to draw on could have another barrier", "in its cell the two crystals have mixed, so the interface isn't abrupt: the barrier there is that of the mixed layer found, and not of the contact's own crystal and face, and the interface energy includes the heat of that reaction, as far as this thin cell and short search let it go", "the search could add or remove atoms at the chemical potentials given, as if from a reservoir, and the interface energy includes what that gained; had the two crystals been their only source, with pure elements left over, the same cells would give 0.59 J/m², or less if those elements reacted in turn"]}, "run_times": ["structure search with the learned potential PET-MAD (202 atoms): 1,643 s on 16 vCPUs (Intel Xeon).", "r²SCAN relaxation in our DFT code (202 atoms): 122 s on 60 vCPUs (Intel Xeon).", "r²SCAN single point in our DFT code (202 atoms): 356 s on 60 vCPUs (AMD EPYC)."]}